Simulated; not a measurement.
{"formula": "MgSiF6", "space_group": "Fm-3m", "property": "spin–orbit splittings at the band edges", "method": {"name": "r²SCAN with spin–orbit coupling", "program": "dft", "known_error": "In our tests on 11 semiconductors with no atom heavier than tellurium, r²SCAN's split-off energies were typically 5% under the measured ones (in Carrier and Wei, arXiv:cond-mat/0403409), while its gaps are usually too narrow, and its spin splittings have had only one test against measurement (Sakano et al., arXiv:1205.3005)."}, "notes": ["The bands, and so the gap, were made self-consistent with spin–orbit coupling, with no atom moved.", "The crystal has an inversion, which with time reversal keeps every level twofold, so no band's spins are split.", "The remaining notes are on the crystal's structure and ground state.", "The gap of a halide in r²SCAN is typically 25 to 35% too narrow, by our tests."], "caution": "The crystal's structure or ground state is in some doubt; see the notes after the results.", "structure": {"cell": {"a": 7.315}, "sites": [["Mg", "4a", 0, 0, 0], ["Si", "4b", 0.5, 0.5, 0.5], ["F", "24e", 0.2694, 0, 0]], "relaxed_in": "r²SCAN", "starting_structure": "a guess, made by putting other elements into a structure that a learned potential had relaxed, and scaling its cell"}, "values": {"r²SCAN_gap_without_the_coupling_eV": 8.56, "r²SCAN_gap_with_the_coupling_eV": 8.55, "valence_top_at": "Γ", "conduction_bottom_at": "Γ", "valence_split_off_energy_eV": 0.034, "valence_spin_splitting_meV": 0, "valence_spin_splitting_coefficient_α_eV_Å": 0, "conduction_spin_splitting_meV": 0, "conduction_spin_splitting_coefficient_α_eV_Å": 0}, "ground_state": {"method": "r²SCAN", "program": "dft", "energy_above_hull_meV_per_atom": 9, "magnetic_order": "none"}, "notes_on_the_results": {"notes": ["Without the coupling, the valence edge at Γ is a threefold level. With it, the edge there is fourfold, counting spins, and a twofold level lies 34 meV lower, which is the split-off energy.", "Without the coupling, the conduction edge isn't a threefold level that lies clear of the other bands, so it gets no split-off energy.", "The remaining notes are on the crystal's structure and ground state.", "The crystal lies 9 meV per atom above another structure of this formula, one built by analogy with a form of MgSnF₆, in space group R-3."]}, "run_times": {"this_property": ["r²SCAN+SOC single point with band energies (8 atoms, 5×5×5 k-mesh, with a search for the band edges over many further k-points): 8 s on 16 vCPUs (AMD EPYC)."]}}